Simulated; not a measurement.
{"formula": "Ba2NbWO6", "space_group": "Fm-3m", "property": "pair of antisites", "of": {"defect": "Nb and W on each other's sites", "charge": 0}, "method": {"name": "r²SCAN+U (U = 3 eV on W) supercell, relaxed in a fixed cell", "program": "dft", "known_error": "It wasn't checked against measurement; in our tests larger cells changed it by up to 0.52 eV, and may change it by more where the two atoms aren't neighbours or leave their sites."}, "notes": ["Two nearby atoms of unlike elements, from among Ba, Nb and W, were exchanged in an antiferromagnetic supercell of 80 atoms that repeats every 11.6 Å, and all atoms were relaxed in the fixed cell.", "Only the neutral defect was calculated, though in a crystal with a gap a charged one may cost less.", "The values leave out spin–orbit coupling.", "The remaining notes are on the crystal's structure and ground state.", "The gap in r²SCAN+U may be too narrow, but a U on Mo or W can also open a gap in a crystal that is really a metal.", "The magnetic orders were compared without spin–orbit coupling, which is strong on W, and can change which is lowest.", "r²SCAN+U can choose the wrong magnetic order, or give one to a crystal that really has none."], "caution": "The crystal's structure or ground state is in some doubt; see the notes after the results.", "values": {"energy_to_exchange_two_nearby_atoms_eV": 0.89}, "structure": {"cell": {"a": 8.22}, "sites": [["Ba", "8c", 0.25, 0.25, 0.25], ["Nb", "4a", 0, 0, 0], ["W", "4b", 0.5, 0.5, 0.5], ["O", "24e", 0.2435, 0, 0]], "relaxed_in": "r²SCAN+U (U = 3 eV on W)", "starting_structure": "a calculated one from the Alexandria database"}, "ground_state": {"method": "r²SCAN+U", "program": "dft", "energy_above_hull_meV_per_atom": 30, "magnetic_order": "antiferromagnetic"}, "notes_on_the_results": {"notes": ["The cheapest pair is Nb–W (4.11 Å), whose exchange takes 0.89 eV.", "The mean distance to the atoms that were nearest to each site goes from 2.00 to 2.04 Å with W on Nb's site (6 O) and from 2.11 to 2.04 Å with Nb on W's site (6 O).", "The exchanged atoms' moments: W −0.8 μB, against −1.3 on its own site. Each is counted in a sphere whose size follows the atom's shortest bond, so part of a change can come from that. It has a net moment of 2.00 μB. The crystal's gap in r²SCAN+U is 0.79 eV, and the swap leaves 1.0 electrons in it, about 0.4 eV above the valence band (from 0.1 to 0.6 eV in this cell).", "With a U, electrons can settle in several states. Those beside the swap weren't fully searched, and no start moved an electron between atoms, so a lower state may have been missed. This cell has ended with little or no gap above its highest filled level, which makes that likelier.", "A learned potential (PET-OMat) gave DFT its first guess, and found no other low minimum by pushing the atoms around this pair, leaving aside any in which it goes back. Further pairs were relaxed only with that potential, which puts Ba–W (3.56 Å) and Ba–Nb (3.56 Å) higher, though it can misrank them.", "The remaining notes are on the crystal's structure and ground state.", "The lowest calculated mixture of competing phases rests on the fitted energy of W, with which that metal's compounds are usually off by 0.1 eV for each of its atoms, and seldom by over 0.3. Alloys and other metal-rich compounds of W are left out in r²SCAN+U, and one of them might lower the mixture."]}, "run_times": {"this_property": ["The learned potential PET-OMat, relaxations of a supercell with an antisite pair (80 atoms, 3 defect positions): 75 s on 16 vCPUs (AMD EPYC).", "r²SCAN+U relaxation in a fixed cell, 2 runs (80 atoms, 2×2×2 k-mesh, spin-polarised): 33 s (5 steps) and 66 s (10 steps) on 16 vCPUs (AMD EPYC).", "r²SCAN+U single point, 6 runs (spin-polarised): from 14 s (20 atoms, 300 k-points) to 1.8 min (80 atoms, 75 k-points) on 16 vCPUs, summing to 4.0 min.", "r²SCAN+U single point (20 atoms, 32 k-points, spin-polarised): 13 s on 4 vCPUs (Intel Xeon).", "Together these used 1.8 vCPU-hours.", "Its runs, timed or not, include those on the perfect crystal."]}}